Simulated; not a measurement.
{"formula": "CrN", "space_group": "F-43m", "property": "plasma frequency and Fermi velocity", "method": {"name": "r²SCAN", "program": "The DFT code and BoltzTraP2 26.3.1", "known_error": "In our tests on 28 metals, its plasma frequencies missed the measured ones by 13% in the median and were mostly too high, most of all in the magnets Fe and FeSn, at 1.7 and 2.6 times the measured."}, "notes": ["BoltzTraP2 interpolated the bands from 286 irreducible k-points. The sums over the Fermi surface are at 300 K, without spin–orbit coupling. The plasma frequency is Drude's, unscreened. All electrons are taken to have one mean free path λ, which isn't calculated. Correlations that make electrons heavier are left out.", "These are the figures of the magnetic order that is given, and can change much with that order.", "The remaining notes are on the crystal's structure and ground state.", "r²SCAN can give a metal moments that are too large, or that the real one lacks, and can choose the wrong order."], "structure": {"cell": {"a": 4.39}, "sites": [["Cr", "4a", 0, 0, 0], ["N", "4c", 0.25, 0.25, 0.25]], "relaxed_in": "r²SCAN", "starting_structure": "a calculated one from the Alexandria database"}, "values": {"plasma_frequency_eV": 5.45, "rms_fermi_velocity_1e5_m_per_s": 6.22, "resistivity_times_mean_free_path_1e-16_ohm_m2": 10.3, "spin_polarisation_of_current_percent": 4}, "ground_state": {"method": "r²SCAN", "program": "dft", "energy_above_hull_meV_per_atom": 194, "magnetic_order": "ferromagnetic"}, "notes_on_the_results": {"notes": ["The mean plasma frequency is 3.93 eV for the majority spin and 3.78 eV for the minority spin, which add in squares. In these sums the two spins have 0.15 and 0.16 states per eV and atom, with root-mean-square velocities of 6.44 and 6.00 × 10⁵ m/s. With one relaxation time, the current's spin polarisation is 4%, in favour of the majority spin.", "The remaining notes are on the crystal's structure and ground state.", "The crystal lies 194 meV per atom above another structure of this formula, a measured one (COD 9016422) in space group Fm-3m."]}, "run_times": {"this_property": ["r²SCAN single point with band energies, 3 runs (2 atoms, 24×24×24 k-mesh, spin-polarised): from 12 s (bands at 120 k-points) to 17 s (bands at 320 k-points) on 4 vCPUs (AMD EPYC), summing to 45 s.", "BoltzTraP2, band interpolation and Boltzmann transport, 2 runs (2 atoms, 2 bands): 10 s (120 irreducible k-points) and 11 s (286 irreducible k-points) on 4 vCPUs (AMD EPYC).", "Together these used 4.4 vCPU-minutes."]}}